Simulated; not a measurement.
{"material": "amorphous ZrO₂", "defect": "Cu in place of Zr", "method": "These results are calculated by density functional theory, in the hybrid HSE06 unless a key names another functional. The film is modelled by 6 periodic cells, with no surface, which were chosen from 12 for a low energy and a wide gap. First the learned potential PET-MAD-S 1.6 quenched them from the melt at about 70 K/ps, with springs to keep hot anions from pairing. r²SCAN then aged each by keeping whichever of over 100 local disturbances lowered it, and r²SCAN+rVV10 relaxed it to zero stress. Plain r²SCAN then relaxed its atoms once more. Each site is a random Zr atom of a cell. The film only relaxes about the defect, and isn't melted or annealed with it, so an impurity that was there during growth may be bonded otherwise. Our plane-wave PAW DFT code relaxed each charge at fixed volume and spin, first in r²SCAN (500 eV) from distorted starts and from the neighbouring charges' structures, and then in HSE06 (450 eV) from the best of those, at Γ. Spin–orbit coupling and zero-point motion are left out. Charged cells have Kumagai and Oba's correction, and vertical levels that of Gake et al., both in our own code, with the film's dielectric constants from perturbation theory in r²SCAN, at Γ in one to three of its cells.", "known_error": "In our tests, mostly on vacancies, H and main-group guests in oxides and nitrides, a site's thermodynamic level in HSE06 moved by 0.05 eV in VASP at the same structures (root mean square), by 0.2 in a cell four times as large, and by 0.2 with 60% more starts, which moved a mean of six sites by 0.1. Most hardly moved, and a few by 1 eV or more. Those starts moved HSE06's vertical levels by 0.4 eV, and formation energies in both HSE06 and r²SCAN by 0.2, apart from two sites in Si₃N₄. Where we compared them, HSE06's gaps of such cells lay from about 1.5 eV under measured ones (SiO₂ and AlN) to about 1 over (Nb₂O₅), so whether a level near an edge is in a real film's gap isn't settled.", "check_against_measurements": "In HSE06, eleven vertical levels in amorphous oxides were 0.9 eV from measured absorption, photoemission and detrapping energies (root mean square), which misses our bar of 0.6, though an absorption also has the attraction that these leave out. The error in a change was 1.2 eV, against 2.1 for predicting none. HSE06's thermodynamic levels in two silicate glasses failed against redox potentials in melts: under 80% of pairs were in order, and changes were worse than predicting none. A melt compensates each charge and these cells don't, and the errors follow the defect's charge, by about 1 eV for each unit.", "definitions": "A level is the Fermi level at which two relaxed charges are equal in energy, whatever barrier lies between them. A vertical level keeps the atoms of its first charge, and has no attraction between electron and hole. Each method's edges are its own highest filled and lowest empty levels of the same cell with nothing added. They can be tail states, and they and the film's own traps can lie on the miscoordinated atoms that a fast quench leaves. U is the level at which a charge gains an electron less that at which it loses one. It is given only at sites where every carrier is on or beside the defect, and the spin on the Cu changes in both steps with no bond between anions made or broken, so its mean needn't be the difference of the mean levels. A carrier counts as spread if under about half of it lies in a sphere of 15 atoms' volume. So small a cell can't hold a shallow, hydrogen-like state. A state with no unpaired electron is spin-restricted. Each method has its own state of each charge, which is the lowest that it found, except that one with a spread carrier has to be 0.7 eV lower to count, and one with a carrier trapped elsewhere 0.5 eV. Charges that weren't tried can be lower, as the film itself can trap further carriers. A bond is any contact within 0.45 Å of the covalent radii's sum that no third atom bridges at over 80°. Formation energies have the Fermi level at the method's own valence edge, and exchange atoms with fcc Cu and ω-Zr. They leave out what the glass itself gained, where undoing the defect shows a gain. If the Cu held all the change, its formal valence would be the charge plus 4. An atom's spin or share is that in its Voronoi cell.", "charges_tried": ["0", "−1", "−2", "−3"], "site": "6 of 6", "place_angstrom": [10.95, 9.33, 10.79], "bonds_of_the_Zr_that_was_there_in_r2scan": "O at 1.99, O at 2.07, O at 2.07, O at 2.12, O at 2.14, O at 2.19 Å", "the_host_cells_atoms_by_number_of_bonds_in_r2scan": {"O": {"2": 3, "3": 46, "4": 23}, "Zr": {"5": 1, "6": 15, "7": 19, "8": 1}}, "structure_before_relaxing_made_from_the_r2scan_host": {"lattice_angstrom": [[10.994, 0.081, 0.074], [0.081, 10.905, 0.126], [0.074, 0.126, 11.398]], "positions_angstrom": {"O1": [4.86, 6.27, 2.72], "O2": [1.33, 9.78, 9.16], "O3": [1.56, 4.63, 2.19], "O4": [8.63, 9.08, 5.44], "O5": [1.15, 8.59, 0.86], "O6": [3.17, 3.55, 7.18], "O7": [1.29, 1.63, 1.76], "O8": [3.25, 0.79, 4.55], "O9": [8.78, 1.88, 11.35], "O10": [1.94, 6.89, 8.3], "O11": [4.23, 0.2, 7.14], "O12": [4.74, 4.0, 4.58], "O13": [1.36, 8.25, 5.72], "O14": [10.68, 7.02, 3.38], "O15": [9.12, 9.49, 0.29], "O16": [6.85, 5.17, 5.95], "O17": [9.93, 2.84, 2.06], "O18": [4.96, 5.86, 8.53], "O19": [7.55, 9.6, 9.31], "O20": [2.74, 5.62, 5.71], "O21": [7.05, 10.8, 6.62], "O22": [7.15, 7.21, 10.56], "O23": [6.08, 8.7, 4.34], "O24": [2.41, 1.27, 8.63], "O25": [8.53, 10.79, 3.04], "O26": [8.61, 3.41, 7.22], "O27": [5.68, 0.13, 3.44], "O28": [7.58, 5.42, 1.07], "O29": [0.25, 1.06, 4.26], "O30": [7.29, 3.99, 10.38], "O31": [9.87, 10.48, 9.27], "O32": [3.7, 9.11, 5.3], "O33": [3.99, 8.4, 8.26], "O34": [10.1, 6.32, 1.08], "O35": [4.88, 6.81, 5.82], "O36": [9.74, 4.17, 11.08], "O37": [2.22, 6.03, 0.09], "O38": [5.79, 3.35, 7.77], "O39": [5.4, 1.76, 5.48], "O40": [8.26, 4.4, 3.23], "O41": [3.13, 10.69, 11.05], "O42": [10.56, 3.95, 4.82], "O43": [4.65, 7.76, 10.76], "O44": [3.84, 3.52, 2.21], "O45": [0.65, 4.57, 8.17], "O46": [1.56, 3.14, 10.99], "O47": [7.77, 1.54, 8.84], "O48": [0.28, 0.12, 0.01], "O49": [0.97, 2.34, 6.91], "O50": [8.19, 2.13, 5.07], "O51": [9.76, 0.25, 6.69], "O52": [10.43, 7.45, 10.1], "O53": [6.68, 10.76, 0.66], "O54": [9.17, 5.47, 8.89], "O55": [4.88, 5.27, 11.4], "O56": [10.93, 6.08, 6.26], "O57": [7.51, 7.74, 2.2], "O58": [3.2, 4.48, 9.71], "O59": [2.13, 3.36, 4.54], "O60": [9.99, 8.19, 7.39], "O61": [2.49, 6.91, 3.2], "O62": [8.65, 6.5, 4.8], "O63": [4.62, 2.54, 10.69], "O64": [10.85, 9.64, 4.29], "O65": [10.77, 2.22, 9.39], "O66": [2.59, 9.57, 2.97], "O67": [6.43, 2.47, 2.07], "O68": [5.2, 10.3, 9.78], "O69": [3.85, 0.82, 1.68], "O70": [1.78, 10.8, 6.7], "O71": [5.13, 8.7, 1.71], "O72": [6.96, 8.06, 7.41], "Zr73": [1.81, 3.17, 8.94], "Zr74": [4.86, 4.76, 6.45], "Zr75": [8.81, 6.31, 2.68], "Zr76": [0.59, 2.77, 3.28], "Zr77": [10.78, 2.15, 0.3], "Zr78": [8.27, 11.0, 10.63], "Zr79": [2.06, 10.68, 1.35], "Zr80": [8.59, 9.63, 7.56], "Zr81": [4.85, 0.69, 11.36], "Zr82": [5.99, 8.37, 9.26], "Zr83": [1.09, 4.3, 6.12], "Zr84": [8.92, 3.3, 9.26], "Zr85": [1.01, 6.73, 1.73], "Zr86": [5.31, 10.55, 5.5], "Zr87": [2.97, 1.64, 6.38], "Zr88": [1.74, 10.13, 4.79], "Zr89": [10.83, 6.56, 8.28], "Zr90": [9.38, 0.24, 4.6], "Zr91": [4.16, 8.17, 3.35], "Zr92": [8.58, 4.17, 5.24], "Zr93": [4.9, 2.08, 3.3], "Zr94": [6.91, 7.29, 5.61], "Zr95": [7.09, 1.93, 6.89], "Zr96": [8.93, 6.11, 10.81], "Zr97": [6.99, 9.75, 2.47], "Zr98": [0.28, 0.51, 7.99], "Zr99": [10.35, 7.87, 5.25], "Zr100": [8.01, 3.36, 1.32], "Zr101": [3.33, 10.3, 8.94], "Zr102": [2.94, 4.11, 0.49], "Zr103": [3.01, 7.53, 6.56], "Zr104": [3.26, 4.99, 3.58], "Zr105": [5.44, 4.09, 9.67], "Zr106": [3.37, 6.56, 9.74], "Zr107": [5.81, 6.78, 0.9], "Cu108": [10.95, 9.33, 10.79]}}, "gap_in_hse06_ev": 5.24, "gap_in_r2scan_ev": 4.07, "levels": [{"charges": "0/−1", "above_valence_edge_in_hse06_ev": 1.4, "below_conduction_edge_in_hse06_ev": 3.84, "above_valence_edge_in_r2scan_ev": 0.67, "notes_on_hse06": ["Here the spin changes on the atoms beside the Cu, and hardly on the Cu itself."]}, {"charges": "−1/−2", "above_valence_edge_in_hse06_ev": 1.43, "below_conduction_edge_in_hse06_ev": 3.81, "above_valence_edge_in_r2scan_ev": 1.2}, {"charges": "−2/−3", "above_valence_edge_in_hse06_ev": 3.5, "below_conduction_edge_in_hse06_ev": 1.74, "above_valence_edge_in_r2scan_ev": 2.56}], "vertical_levels": [{"from_charge": "0", "to_charge": "−1", "above_valence_edge_in_hse06_ev": 2.58, "below_conduction_edge_in_hse06_ev": 2.66}, {"from_charge": "−1", "to_charge": "0", "above_valence_edge_in_hse06_ev": 0.22, "below_conduction_edge_in_hse06_ev": 5.02}, {"from_charge": "−1", "to_charge": "−2", "above_valence_edge_in_hse06_ev": 3.09, "below_conduction_edge_in_hse06_ev": 2.15}, {"from_charge": "−2", "to_charge": "−1", "above_valence_edge_in_hse06_ev": 0.34, "below_conduction_edge_in_hse06_ev": 4.9}, {"from_charge": "−2", "to_charge": "−3", "above_valence_edge_in_hse06_ev": 4.98, "below_conduction_edge_in_hse06_ev": 0.26}, {"from_charge": "−3", "to_charge": "−2", "above_valence_edge_in_hse06_ev": 1.95, "below_conduction_edge_in_hse06_ev": 3.29}], "u_by_charge_in_hse06_ev": {"−2": 2.07}, "states_in_hse06": [{"charge": "0", "unpaired_electrons": 3, "carriers": "on or beside the defect", "lowest_of_the_charges_tried_at_fermi_levels": "below 1.40 eV", "formation_energy_in_r2scan_ev": 11.09, "bonds_of_the_added_Cu": "O at 1.94, O at 1.99, O at 2.02, O at 2.02, O at 2.02, O at 2.02 Å", "atoms_with_most_spin": [{"atom": "O15", "spin": 1.1, "from_the_added_atom_angstrom": 1.9, "bonds": "Cu at 1.94, Zr at 2.23 Å"}, {"atom": "Cu108", "spin": 1.07}, {"atom": "O48", "spin": 0.21, "from_the_added_atom_angstrom": 2.0, "bonds": "Cu at 1.99, Zr at 2.04, Zr at 2.15 Å"}, {"atom": "O5", "spin": 0.14, "from_the_added_atom_angstrom": 2.0, "bonds": "Cu at 2.02, Zr at 2.02, Zr at 2.20 Å"}], "other_minima": [{"uncorrected_energy_over_this_in_hse06_ev": 0.16, "unpaired_electrons": 1}], "unpaired_electrons_tried_in_either_method": [1, 3], "starts": {"HSE06": 6, "r²SCAN": 19}, "largest_force_ev_per_angstrom": 0.028, "relaxed_positions_of_atoms_that_moved_over_0.15_angstrom": {"O15": [9.33, 9.41, 0.36], "O48": [0.11, 0.06, -0.03], "O63": [4.78, 2.37, 10.58], "Zr78": [8.36, 11.1, 10.55], "Zr79": [1.95, 10.6, 1.27], "Cu108": [11.0, 9.42, 10.67]}}, {"charge": "−1", "unpaired_electrons": 2, "carriers": "on or beside the defect", "lowest_of_the_charges_tried_at_fermi_levels": "above 1.40 eV and below 1.43 eV", "formation_energy_in_r2scan_ev": 11.76, "correction_included_in_hse06_ev": 0.19, "bonds_of_the_added_Cu": "O at 1.94, O at 1.99, O at 2.01, O at 2.03, O at 2.03, O at 2.14 Å", "atoms_with_most_spin": [{"atom": "Cu108", "spin": 1.04}, {"atom": "O15", "spin": 0.32, "from_the_added_atom_angstrom": 1.9, "bonds": "Zr at 1.93, Cu at 1.94 Å"}, {"atom": "O31", "spin": 0.15, "from_the_added_atom_angstrom": 2.0, "bonds": "Cu at 2.03, Zr at 2.09, Zr at 2.12, Zr at 2.27 Å"}, {"atom": "O48", "spin": 0.14, "from_the_added_atom_angstrom": 2.0, "bonds": "Cu at 1.99, Zr at 2.02, Zr at 2.12 Å"}], "other_minima": [{"uncorrected_energy_over_this_in_hse06_ev": 0.22, "unpaired_electrons": 2}, {"uncorrected_energy_over_this_in_hse06_ev": 0.34, "unpaired_electrons": 0}], "unpaired_electrons_tried_in_either_method": [0, 2], "starts": {"HSE06": 3, "r²SCAN": 15}, "largest_force_ev_per_angstrom": 0.023, "relaxed_positions_of_atoms_that_moved_over_0.15_angstrom": {"O63": [4.72, 2.4, 10.58], "Zr78": [8.43, 10.92, 10.7], "Zr79": [1.96, 10.61, 1.26]}}, {"charge": "−2", "unpaired_electrons": 1, "carriers": "on or beside the defect", "lowest_of_the_charges_tried_at_fermi_levels": "above 1.43 eV and below 3.50 eV", "formation_energy_in_r2scan_ev": 12.96, "correction_included_in_hse06_ev": 0.47, "bonds_of_the_added_Cu": "O at 1.98, O at 2.00, O at 2.02, O at 2.06, O at 2.30 Å", "atoms_with_most_spin": [{"atom": "Cu108", "spin": 0.76}], "unpaired_electrons_tried_in_either_method": [1], "starts": {"HSE06": 1, "r²SCAN": 11}, "largest_force_ev_per_angstrom": 0.014, "relaxed_positions_of_atoms_that_moved_over_0.15_angstrom": {"O2": [1.42, 9.77, 8.94], "O7": [1.17, 1.52, 1.75], "O15": [8.67, 9.53, 0.8], "O25": [8.36, 10.81, 3.28], "O27": [5.57, 0.03, 3.33], "O31": [9.91, 10.34, 9.36], "O39": [5.5, 1.71, 5.36], "O48": [0.08, 0.04, -0.02], "O53": [6.62, 10.93, 0.58], "O70": [1.68, 10.9, 6.58], "Zr78": [8.45, 10.91, 10.78], "Zr79": [1.93, 10.58, 1.24], "Zr97": [7.16, 9.71, 2.2]}}, {"charge": "−3", "unpaired_electrons": 0, "carriers": "on or beside the defect", "lowest_of_the_charges_tried_at_fermi_levels": "above 3.50 eV", "formation_energy_in_r2scan_ev": 15.52, "correction_included_in_hse06_ev": 0.85, "bonds_of_the_added_Cu": "O at 1.94, O at 2.00, O at 2.00 Å", "unpaired_electrons_tried_in_either_method": [0, 2], "starts": {"HSE06": 1, "r²SCAN": 14}, "largest_force_ev_per_angstrom": 0.043, "relaxed_positions_of_atoms_that_moved_over_0.15_angstrom": {"O2": [1.45, 9.77, 8.93], "O7": [1.18, 1.48, 1.72], "O15": [8.69, 9.36, 0.93], "O19": [7.63, 9.63, 9.52], "O25": [8.39, 10.85, 3.22], "O34": [10.07, 6.18, 1.14], "O35": [4.9, 6.83, 6.0], "O48": [-0.18, 0.07, 0.05], "O57": [7.39, 7.58, 2.32], "O69": [3.98, 1.0, 1.71], "O70": [1.7, 10.91, 6.57], "Zr78": [8.74, 10.77, 10.93], "Zr79": [1.69, 10.45, 1.15], "Zr97": [7.15, 9.69, 2.24], "Cu108": [11.66, 8.83, 10.46]}}]}